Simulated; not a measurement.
{"formula": "Fe2Ni5Ga", "space_group": "Fmmm", "property": "magnetic ground state among collinear orders", "method": {"name": "r²SCAN", "program": "dft", "known_error": "On metals of V to Ni other than oxides and halides in our tests, it told rightly whether a magnet has a net moment or is an antiferromagnet in 82 of 96, made strong magnets' net moments 14% too large on average, and gave moments to 13 of 22 that have no magnetic order. Its competing phases and elements may have used one too. Put on one zero, their energies agreed within 0.13 meV per atom in nine of ten, but about one magnetic run in fifty ended in another state."}, "notes": ["The moments are spins alone, and a site's is that within a sphere whose radius is about 0.4 of its atom's shortest bond.", "A label such as Ni1 counts that element's sites, in the structure's order.", "Moments that are too large can reverse the polarisation's sign, as they do in iron.", "r²SCAN puts the magnetic metals Cr, Fe and Co too low in energy beside many of their compounds, so one that has been made can seem unstable, most of all where that element is among its competing phases.", "In our tests r²SCAN made most magnetic metals' net moments too large, a few by over half. A weak moment can be several times too large, and even a large one may not be real."], "caution": "Some of these results are doubtful; see the notes after them.", "structure": {"cell": {"a": 5.04, "b": 6.927, "c": 10.237}, "sites": [["Fe", "8i", 0, 0, 0.2454], ["Ni", "4a", 0, 0, 0], ["Ni", "16j", 0.25, 0.25, 0.1254], ["Ga", "4b", 0, 0, 0.5]], "relaxed_in": "r²SCAN", "starting_structure": "a calculated one from the Alexandria database"}, "values": {"magnetic_order": "ferromagnetic", "kind_of_order_is_decided_in_this_method": true, "net_moment_μB_per_formula_unit": 8.36, "magnetisation_T": 1.09, "site_moments_μB": {"Fe": 3.03, "Ni1": 0.44, "Ni2": 0.6, "Ga": -0.04}, "spin_polarisation_at_fermi_level_percent": -46, "list_of_orders": [{"order": "parallel spins", "energy_meV_per_magnetic_atom": 0}, {"order": "spins opposed in none of the Fe–Fe pairs at 2.53 Å, none at 3.46 Å and 1/6 at 5.04 Å", "energy_meV_per_magnetic_atom": 10.9}, {"order": "spins opposed in none of the Fe–Fe pairs at 2.53 Å, none at 3.46 Å and 1/3 at 5.04 Å", "energy_meV_per_magnetic_atom": 23}, {"order": "spins opposed in half of the Fe–Fe pairs at 2.53 Å, half at 3.46 Å and 2/3 at 5.04 Å", "energy_meV_per_magnetic_atom": 80}, {"order": "spins opposed in all of the Fe–Fe pairs at 2.53 Å, all at 3.46 Å and 1/3 at 5.04 Å", "energy_meV_per_magnetic_atom": 100}]}, "ground_state": {"method": "r²SCAN", "program": "dft", "energy_above_hull_meV_per_atom": 30}, "notes_on_the_results": {"notes": ["By their coarse meshes of k-points, the list's energies can be several meV off.", "The polarisation is averaged over about 0.1 eV, and is negative since it favours the minority spin.", "This is the lowest state found from 13 collinear starts. The list's distances and energies, per magnetic atom, are from rougher runs with fewer k-points, on the structure relaxed from parallel spins. With the two compared states relaxed and with the full k-points, the best other state of short period lies 21 meV per magnetic atom higher. An order that turns over less often, as with two layers up and two down, lies closer to parallel spins, at +10.5 meV per magnetic atom with the full k-points, but isn't counted as the best other state. The list leaves out further states, from +84 up. The atoms that count as magnetic here are all of the Fe and 4/5 of the Ni."]}}